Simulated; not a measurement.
{"formula": "CeCu2Si2", "space_group": "I4/mmm", "property": "phonon-limited electrical resistivity", "method": {"name": "An attempt at harmonic phonons and their coupling to each spin's electrons by linear response in PBEsol, without spin–orbit coupling", "program": "dft", "known_error": "It leaves out magnons and disorder of the spins, and in our tests it gave 0.24 to 0.79 times the measured resistivities of seven magnets that are ordered at 300 K, and Fe's current a polarisation of 21%, against 77% measured in a film (arXiv:2412.20531), but no crystal in those tests has f electrons among its bands."}, "notes": ["It's in PBEsol since we don't run r²SCAN's linear response on magnets.", "The remaining notes are on the crystal's structure and ground state.", "r²SCAN leaves the 4f electron of trivalent Ce at the Fermi level, which can make an insulator a metal. A partly filled 4f shell has several states in r²SCAN, and a calculation can end in one that is up to 0.1 eV per atom above the lowest.", "r²SCAN can give a metal moments that are too large, or that the real one lacks, and can choose the wrong order."], "values": {"resistivity_300K_microohm_cm": null}, "structure": {"cell": {"a": 4.065, "c": 9.925}, "sites": [["Ce", "2a", 0, 0, 0], ["Cu", "4d", 0, 0.5, 0.25], ["Si", "4e", 0, 0, 0.3789]], "relaxed_in": "r²SCAN", "starting_structure": "a measured one from the Crystallography Open Database"}, "measured": ["The measured Néel temperature is about 0.8 K, by neutron diffraction, in crystals that order, where others only superconduct (Stockert et al., “Competition between antiferromagnetism and superconductivity in CeCu₂Si₂”)."], "ground_state": {"method": "r²SCAN", "program": "dft", "energy_above_hull_meV_per_atom": 0, "magnetic_order": "antiferromagnetic"}, "notes_on_the_results": {"notes": ["No value is given. PBEsol loses its moments, so the response would be of another state than the ground state's. Either state may be the real one. PBEsol treats the f electrons of Ce as ordinary band electrons, which is wrong where they are nearly localised."]}, "run_times": {"this_property": ["PBEsol single point, 2 runs (10 atoms): 10 s (64 k-points, spin-polarised) and 27 s (576 k-points) on 4 vCPUs (Intel Xeon).", "PBEsol single point (10 atoms, 576 k-points, spin-polarised): 15 s on 16 vCPUs (Intel Xeon).", "PBEsol relaxation (10 atoms, 240 k-points, spin-polarised, 8 steps): 26 s on 16 vCPUs (Intel Xeon).", "Together these used 13 vCPU-minutes."]}}